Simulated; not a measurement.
{"what": "Modifying a surface, as before an etch: added HCl, on a rearranged form of hydroxylated β-Ga₂O₃(010), with terminal OH and bridging OH", "coverage": "4 HCl molecules in the cell, which is 2.9 per nm², or 2 for each (1×1) cell of the unreconstructed face", "series": "The coverage changes, through 1, 2, 4, 6 and 8 in the cell.", "method": "Plane-wave PAW DFT in our DFT code, with a smooth cutoff centred on 570 eV, a Γ-centred 2×2 mesh, a dipole correction, and Gaussian smearing of 0.02 eV, extrapolated to zero. Slabs and gases were relaxed in r²SCAN+rVV10. RPBE, rev-vdW-DF2 and HSE06 are single points on the r²SCAN+rVV10 structures and lattice, and of those only rev-vdW-DF2 has dispersion. The cell keeps the untreated lattice, so a modified layer can be strained. Energies have no zero-point, thermal or spin–orbit terms, and none is a barrier. Each slab's energy had a search for lower electronic states, spin-polarised ones included (a lighter one in HSE06). Each gas is the lowest of a few shapes, in each functional's own lowest spin, which needn't be the measured ground state.", "starting_surface": "Ga₄₈H₃₂O₈₈, over 137.4 Å². The slab was cut from the bulk crystal, with 6 planes, of which the lowest 2 are held. Water was split on it, at places that were sought with the learned potential PET-MAD and ranked in r²SCAN+rVV10. Its back has the same ending, which is held too. All that, and any count in its name, describes the surface as it was first made. A further search with nothing added, on learned potentials and then in DFT, found a rearranged form, which is the start here. Its energy against the first, in eV a cell, is -0.88 in r²SCAN+rVV10, +0.19 in RPBE and -0.45 in rev-vdW-DF2. Back bonds broken: 10 Ga–O. New ones: 11 Ga–O. It has 6 fewer OH and 3 more H₂O. Atoms other than H, N, O, S and halogens that lie over 1.2 Å from the first places that they best match: 7 Ga (up to 1.9 Å). A real surface needn't have this form.", "search": "Basin hopping with short anneals, on the learned potentials PET-MAD-XS and PET-MAD-S (1.6), which have no spin, tried 6,193 structures, with the added atoms on the surface, in its bonds and beneath it. From the lowest, 400 more were tried on another learned potential. The lowest from a search that began on the surface as it was first made was a start and a candidate too. The lowest structures at a neighbouring coverage (after a further search) and with other added elements were also tried here, first on a learned potential. The surface's own atoms could move, but none was added or lost. A structure didn't count if a molecule had come off (but for a hydride that hydrogen bonds hold), if two like added atoms had bonded, if one lay among the held atoms, or if it stood over 6 Å above the starting top. DFT calculated 21 of them and relaxed 16, with PET-MAD-S choosing the optimiser's steps. The lowest in this cell needn't be the real surface's form, nor one that it can reach.", "known_errors": "This surface's values haven't been checked against measurements. On elemental metals, r²SCAN+rVV10 overbound 14 measured adatoms by a mean 12% of their bonds (0.41 eV), and RPBE erred by 5%. Against nine measured enthalpies of reactions among main-group gases, the bare electronic energies were off by a mean 2% (0.16 eV) in r²SCAN+rVV10, 8% in RPBE, 5% in rev-vdW-DF2 and 2% in HSE06. Against four of tungsten's fluorides, which also lack spin–orbit coupling, r²SCAN+rVV10 overbound by a mean 7% (0.9 eV). Removal energies haven't been checked against measurements, and aren't etch rates. They can jump by several eV between coverages, with how well the hole heals. Of about 1,600 whose remaining atoms another calculation also reached, a fifth were over 10% lower with the rest in its lowest known form. RPBE's removal energies can be far below the others'. In one test each on Si, TiN and HfO₂, relaxing the slabs in RPBE at its own volume raised them by 1, 5 and 19% (up to 0.65 eV), which closed under a fifth of that difference. A second search, twice as hard and from another seed, ended over 0.05 eV a cell above or below the first in 3 of 78 plain overlayers, and in 33 of 76 rebuilt layers. Those 33 differed by a median 3% of the mean reaction energy (0.04 eV), and four by over 10%. On the same structures and one k-point, VASP differed from our DFT code by a mean 0.7% in both 173 reaction energies (0.01 eV) and 100 removal energies (0.03 eV). Lower structures can still have been missed. A rebuilt layer's shift of levels depends on the structure that its search ended in, which all the methods share. In 76 such layers a second search moved it by a mean 22% (0.24 eV) in r²SCAN+rVV10, and by up to 2 eV, with a change of sign. It moved 78 plain overlayers' shifts by a mean 4%, and seven of those by 0.05 to 0.5 eV.", "lowest_structure_in_r²SCAN+rVV10": "Back bonds broken in the cell: 16 (6 of them to the starting surface's bridging OH, NHₓ or F). Added atoms that lie beneath a neighbour, other than H on N, O or a halogen: 0. Atoms other than H, N, O, S and halogens that lie over 1.2 Å from the starting places that they best match: 7 Ga (up to 1.9 Å). Still whole: 0 of the 4 HCl. New bonds among the surface's own atoms: 7 Ga–O. These changes count from the rearranged start. Of the back bonds of the surface as it was first made it breaks fewer (none), so some may only undo that rearrangement. New bonds to the starting surface's terminal groups aren't counted, though those can take part. Formed, and still on the surface: 1 H₂O.", "reaction_energies_eV (negative is downhill)": [{"reaction": "HCl(g) → HCl(surface, split or whole)", "mean_from_the_starting_surface": {"r²SCAN+rVV10": -1.25, "RPBE": -0.7, "rev-vdW-DF2": -1.15, "HSE06": -1.0}, "methods_on_its_sign": "they agree", "mean_from_2_to_4_in_the_cell": {"r²SCAN+rVV10": -1.1, "RPBE": -0.69, "rev-vdW-DF2": -1.08, "HSE06": -0.91}}], "taking_off_an_atom": {"about": "The energy to take one atom of the surface into the gas, alone or with ligands from within 5 Å. PET-MAD-S ranked up to 12 unlike atoms that have enough within that reach, mostly with only their own and the nearest others, and DFT relaxed what the easiest of those left behind. That had no further search, so each value is an upper bound on its reaction's energy in this cell. A lone atom was taken from a modified site. Bonds and moves are net changes, since a like atom can drop into the hole. Only these products were tried.", "from_this_surface": [{"leaves_as": "GaCl₃(g)", "its_unpaired_electrons_in_r²SCAN+rVV10": 0, "energy_eV": {"r²SCAN+rVV10": 4.94, "RPBE": 2.02, "rev-vdW-DF2": 4.06, "HSE06": 3.74}, "methods_on_the_sign": "they agree", "bonds_cut": {"Ga–O": 4, "Ga–Cl": 2}, "its_ligands": "It had 1 of its 3 ligands, and took 2 from other atoms.", "atoms_tried": 3, "largest_move_of_the_rest_Å": 1.45}, {"leaves_as": "H₂O(g)", "its_unpaired_electrons_in_r²SCAN+rVV10": 0, "energy_eV": {"r²SCAN+rVV10": 0.68, "RPBE": -0.07, "rev-vdW-DF2": 0.49, "HSE06": 0.35}, "methods_on_the_sign": "they disagree, though the two with dispersion agree", "bonds_cut": {"Ga–O": 1, "O–H": 1}, "its_ligands": "It had 1 of its 2 ligands, and took 1 from other atoms.", "atoms_tried": 12, "largest_move_of_the_rest_Å": 2.13}]}, "the_modified_layer": {"about": "All in r²SCAN+rVV10, as means over each group. For the surface's own atoms, two numbers are the values before and after the modification. Bonds are judged by distance. A back bond joins two of the starting surface's atoms, other than H and terminal groups, and counts as broken once it's 25% longer or another atom has gone into it. ICOHP (more negative for a stronger covalent bond, and not a bond energy) and the bond order ICOBI come from our DFT code's own, still provisional projection, and compare only between bonds of the same elements. Bader's charges are left out where their basins are in doubt. Löwdin's depend on the projection, and show only trends.", "added_atoms": [{"atoms": "4 Cl, bonded to 1 Ga", "height_over_those_Å": 1.97, "Bader_charge_e": -0.66, "Löwdin_charge_e": -0.33, "Cl–Ga": {"length_Å": 2.277, "range_Å": [2.2, 2.4], "ICOHP_eV": -5.65, "ICOBI": 0.68}}, {"atoms": "4 H, bonded to 1 O", "height_over_those_Å": 0.37, "Bader_charge_e": 0.63, "Löwdin_charge_e": 0.4, "H–O": {"length_Å": 0.989, "range_Å": [0.97, 1.04], "ICOHP_eV": -8.89, "ICOBI": 0.71}}], "lowest_and_highest_added_atom_over_the_starting_top_Å": [-1.41, 0.86], "mean_distance_to_the_nearest_like_added_atom_Å": {"Cl": 3.85, "H": 3.09}, "the_surface's_atoms": [{"atoms": "4 Ga, bonded to 1 Cl of the added atoms", "rise_Å": 0.1, "Bader_charge_e": [1.98, 1.95], "change_of_Löwdin_charge_e": -0.12, "back_bonds_an_atom": {"before": 4.0, "kept": 2.5, "broken": 1.5, "new": {"O": 0.8}}, "kept_back_bonds": {"to": "O", "length_Å": [1.889, 1.906], "ICOHP_eV": [-5.52, -5.16], "ICOBI": [0.563, 0.519]}}, {"atoms": "3 O, bonded to 1 H of the added atoms", "rise_Å": 0.18, "Bader_charge_e": [-1.3, -1.3], "change_of_Löwdin_charge_e": 0.07, "back_bonds_an_atom": {"before": 2.7, "kept": 1.7, "broken": 1.0}, "kept_back_bonds": {"to": "Ga", "length_Å": [1.934, 1.89], "ICOHP_eV": [-4.99, -5.48], "ICOBI": [0.483, 0.531]}}, {"atoms": "1 lifted O, bonded to 1 H of the added atoms", "rise_Å": 1.83, "Bader_charge_e": [-1.25, -1.21], "change_of_Löwdin_charge_e": 0.03, "back_bonds_an_atom": {"before": 2.0, "kept": 0.0, "broken": 2.0}}], "broken_back_bonds_in_the_cell": 16, "held_by_hydrogen_bonds_alone": {"H₂O": 1}}, "levels_eV": {"about": "The edges are the highest filled and lowest empty levels on the mesh, from the vacuum over the top face. The whole slab's are often states of its untreated back, so the upper half's take only levels with a third or more of their weight above about the starting slab's middle, and can jump by 1 eV or more as a level crosses that share. They are a thin slab's, which may be surface states, and aren't the bulk's ionisation energy or electron affinity.", "edges": {"r²SCAN+rVV10": {"before": {"whole_slab": [-6.31, -2.84], "upper_half": [-6.39, -2.84]}, "after": {"whole_slab": [-7.24, -3.79], "upper_half": [-7.24, -3.79]}}, "HSE06": {"before": {"whole_slab": [-7.13, -2.46], "upper_half": [-7.17, -2.46]}, "after": {"whole_slab": [-7.86, -3.43], "upper_half": [-7.86, -3.43]}}}, "rise_of_the_vacuum_level_over_the_held_atoms'_potential": {"r²SCAN+rVV10": 1.06, "RPBE": 1.06, "rev-vdW-DF2": 1.0, "HSE06": 1.1}}, "other_structures": {"others_that_r²SCAN+rVV10_relaxed_to_within_0.01_to_0.2_eV_a_cell": 3, "some_with_other_sites_or_bonds (which needn't be the next lowest)": [{"r²SCAN+rVV10_energy_above_this_one_eV_a_cell": 0.56, "added_atoms": "4 H bonded to 1 O; 2 Cl bonded to 1 Ga; 2 Cl held by hydrogen bonds alone. Broken bonds of the surface's own: 0."}]}, "structure": {"about": "Relaxed in r²SCAN+rVV10, in Cartesian Å, and without its 104 deepest atoms.", "cell": [[11.595, 0.0, 0.0], [-2.913, 11.854, 0.0], [0.0, 0.0, 31.0]], "added": ["H 0.74 2.25 14.64", "Cl 4.36 11.67 13.76", "Cl 9.91 3.85 13.58", "Cl 1.58 4.10 13.58", "H -0.11 11.72 13.57", "Cl -1.11 7.86 13.57", "H 6.34 2.21 12.40", "H 0.36 2.56 12.37"], "others": ["O 0.53 1.33 14.84", "H 11.23 1.15 14.49", "H 7.45 3.83 13.98", "H 1.25 0.36 13.96", "H 4.09 4.21 13.82", "H 4.37 8.03 13.76", "H 6.55 11.68 13.65", "H 1.96 11.56 13.64", "O -1.13 11.50 13.45", "O 4.15 0.31 13.43", "O 10.31 0.05 13.24", "H 6.06 4.00 13.13", "O 7.06 3.82 13.10", "O 7.06 7.78 13.10", "H 7.72 8.48 12.99", "O 4.52 4.16 12.96", "H 7.54 6.95 12.88", "O 4.12 7.88 12.84", "H 8.03 10.53 12.45", "H 0.44 5.57 12.41", "H 3.25 6.49 12.34", "H 5.27 5.51 12.30", "H 9.42 6.17 12.29", "H 2.98 9.08 12.17", "O 8.54 9.97 11.80", "Ga 4.27 1.06 11.78", "Ga -1.38 10.77 11.77", "Ga 10.07 1.10 11.77", "O 8.64 5.95 11.75", "Ga 4.42 10.83 11.73", "Ga 3.06 4.01 11.69", "Ga 8.69 3.95 11.66", "O 2.82 9.90 11.65", "O 0.00 5.96 11.63", "O 2.82 5.96 11.62", "Ga 5.60 7.91 11.62", "O 0.09 2.00 11.62", "O 5.81 5.97 11.61", "O 5.89 1.92 11.59", "O 5.90 9.79 11.57", "O 2.82 2.12 11.57", "Ga -0.17 7.88 11.54", "O 0.10 9.75 11.54", "O 8.56 2.06 11.53", "O -1.41 11.82 10.25", "O 4.33 0.03 10.24", "O 10.12 0.06 10.23", "Ga 1.45 1.90 10.22", "Ga 7.27 9.99 10.21", "Ga 1.48 9.98 10.20", "O 4.38 11.81 10.19", "O 7.36 3.92 10.17", "O 1.58 3.91 10.17", "O 1.29 7.97 10.16", "O 7.09 7.97 10.16", "Ga 7.22 1.87 10.16", "O 9.95 4.04 10.16", "Ga 8.63 6.97 10.15", "Ga -0.01 4.82 10.15", "Ga 5.78 4.87 10.11", "O -1.37 7.84 10.10", "O 4.18 4.02 10.10", "Ga 2.88 6.99 10.10", "O 4.46 7.89 10.05"]}, "run_times": ["r²SCAN+rVV10 relaxation of the starting surface in our DFT code, with other functionals' single points, 2 runs (168 atoms): 1,103 to 1,606 s each on 16 vCPUs (AMD EPYC, Intel Xeon Platinum 8488C).", "r²SCAN+rVV10 relaxations of a gas in our DFT code, with other functionals' single points, 3 runs (2 to 4 atoms): 89 to 800 s each on 8 vCPUs (AMD EPYC).", "relaxations with the treatment undone, on the learned potential PET-MAD-S (1.6): 54 s on 16 vCPUs (AMD EPYC 9755).", "HSE06 single points in our DFT code, from r²SCAN+rVV10's states, 2 runs (168 to 176 atoms): 64 to 132 s each on one H100.", "basin hopping on the learned potentials PET-MAD-XS and PET-MAD-S (1.6), 3 runs (176 atoms): 4,998 to 6,341 s each on 16 vCPUs (Intel Xeon).", "random changes to structures, with no calculation, 2 runs: 11 to 15 s each on 4 vCPUs (AMD EPYC).", "relaxations with a learned potential, and not DFT, 4 runs (176 atoms): 3 to 44 s each on one shared H100.", "r²SCAN+rVV10 relaxations of a coverage's candidates in our DFT code, with other functionals' single points (176 atoms): 6,242 s on 16 vCPUs (AMD EPYC 9755).", "r²SCAN+rVV10 relaxations of the surfaces that products leave behind, in our DFT code, with other functionals' single points (172 atoms): 3,992 s on 16 vCPUs (AMD EPYC 9755)."]}